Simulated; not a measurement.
{"formula": "Ca2CuZn2P3", "space_group": "P6_3/mmc", "property": "Bader charges", "method": {"name": "r²SCAN, with Bader's analysis of the density", "program": "our DFT code", "known_error": "In our tests on over 100 crystals, our DFT code's and VASP's mean charges of an element differed by 0.01 e in the median, and by about 0.3 e at most, in perchlorates, where our DFT code's match a calculation with all the electrons."}, "notes": ["A Bader charge is not an oxidation state: in a salt it's usually smaller, and in an alloy it also counts how the atoms share the space.", "Our own script averages the atoms' charges, and gives any maximum of the density on a bond between two like atoms of a non-metal or metalloid to those atoms."], "caution": "The crystal's structure or ground state is in some doubt; see the notes after the results.", "values": {"mean_charges_e": {"Ca": 1.44, "Cu": -0.08, "Zn": 0.63, "P": -1.36}, "mean_basin_volumes_Å3": {"Ca": 13.2, "Cu": 15.8, "Zn": 14.0, "P": 26.5}}, "structure": {"cell": {"a": 4.014, "c": 21.466}, "sites": [["Ca", "4e", 0, 0, 0.1586], ["Cu", "2c", "1/3", "2/3", 0.25], ["Zn", "4f", "1/3", "2/3", 0.5425], ["P", "2d", "1/3", "2/3", 0.75], ["P", "4f", "1/3", "2/3", 0.075]], "relaxed_in": "r²SCAN", "starting_structure": "a measured one from the Crystallography Open Database"}, "ground_state": {"method": "r²SCAN", "program": "our DFT code", "energy_above_hull_meV_per_atom": 0, "magnetic_order": "none"}, "notes_on_the_results": {"notes": ["The remaining notes are on the crystal's structure and ground state.", "In r²SCAN, a gap as narrow as this crystal's is often half the real one, or less."]}, "run_times": {"this_property": ["Our DFT code, r²SCAN single point with Bader charges (16 atoms, 162 k-points): 12 s on 4 vCPUs (AMD EPYC)."]}}